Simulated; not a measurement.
{"formula": "YMnZn11", "space_group": "C2/m", "property": "magnetic ground state among collinear orders", "method": {"name": "r²SCAN", "program": "dft", "known_error": "On metals of V to Ni other than oxides and halides in our tests, it told rightly whether a magnet has a net moment or is an antiferromagnet in 82 of 96, made strong magnets' net moments 14% too large on average, and gave moments to 13 of 22 that have no magnetic order. Its competing phases and elements may have used any of our builds. Put on one zero, their energies agreed within 0.13 meV per atom in nine of ten, but about one magnetic run in fifty ended in another state."}, "notes": ["The moments are spins alone, and a site's is that within a sphere whose radius is about 0.4 of its atom's shortest bond.", "Plain r²SCAN's moments in the antiferromagnetic metals that we tested were about right where the measured ones are large, but 1 to 2 μB too high where those are about 2 μB or less. Plain r²SCAN also gives moments, small or large, to many metals that have no magnetic order."], "caution": "Some of these results are doubtful; see the notes after them.", "values": {"magnetic_order": "antiferromagnetic", "kind_of_order_is_decided_in_this_method": true, "net_moment_μB_per_formula_unit": 0.0, "site_moments_μB": {"Mn": [3.61, -3.61]}, "list_of_orders": [{"order": "the ground state's order (spins opposed in all of the Mn–Mn pairs at 5.16 Å, half at 6.71 Å, all at 6.72 Å and none at 6.74 Å)", "energy_meV_per_magnetic_atom": -77}, {"order": "spins opposed in none of the Mn–Mn pairs at 5.16 Å, all at 6.71 Å, all at 6.72 Å and all at 6.74 Å", "energy_meV_per_magnetic_atom": -61}, {"order": "spins opposed in all of the Mn–Mn pairs at 5.16 Å, half at 6.71 Å, none at 6.72 Å and all at 6.74 Å", "energy_meV_per_magnetic_atom": -51}, {"order": "spins opposed in none of the Mn–Mn pairs at 5.16 Å, all at 6.71 Å, none at 6.72 Å and none at 6.74 Å", "energy_meV_per_magnetic_atom": -8.5}, {"order": "parallel spins", "energy_meV_per_magnetic_atom": 0}]}, "structure": {"cell": {"a": 5.12, "b": 12.44, "c": 6.714, "beta": 112.01}, "sites": [["Y", "2a", 0, 0, 0], ["Mn", "2c", 0, 0, 0.5], ["Zn", "2d", 0, 0.5, 0.5], ["Zn", "4e", 0.25, 0.25, 0], ["Zn", "8j", 0.1102, 0.39, 0.2184], ["Zn", "8j", 0.1654, 0.176, 0.3541]], "relaxed_in": "r²SCAN", "starting_structure": "a calculated one from the Alexandria database"}, "ground_state": {"method": "r²SCAN", "program": "dft", "energy_above_hull_meV_per_atom": 28}, "notes_on_the_results": {"notes": ["By their coarse meshes of k-points, the list's energies can be several meV off.", "Spins are opposed in all of the Mn–Mn pairs at 5.12 Å and in 2/3 at 6.72 Å. The spins form alternating (1 1 −1) layers, 4.4 Å apart.", "This is the lowest state found from six collinear starts. The list's distances and energies, per Mn, are from rougher runs with fewer k-points, on the structure relaxed from parallel spins. With the two compared states relaxed and with the full k-points, this state lies 78 meV per Mn below parallel spins. The list leaves out further states, from −1.9 up."]}}